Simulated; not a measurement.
{"formula": "BaTeSe2", "space_group": "C222", "property": "electric field gradients and quadrupole couplings", "method": {"name": "r²SCAN+rVV10", "program": "dft", "known_error": "In our tests on 74 crystals, 83 quadrupole couplings of various elements lay typically 10% from the measured ones, and within 25% four times in five, though small ones can be far off."}, "notes": ["The gradients are for atoms at rest. Vzz is the tensor's principal value of largest size. A coupling is the size of eQVzz/h, for the isotope's tabulated quadrupole moment Q (Stone, IAEA, INDC(NDS)-0833, 2021).", "Spin–orbit coupling is left out, which can move the gradients at and beside Te. In our tests it moved some heavy elements' by next to nothing, and Bi's in Bi₂Se₃ by over half."], "caution": "Some of these results are doubtful; see the notes after them.", "structure": {"cell": {"a": 6.248, "b": 14.605, "c": 6.225}, "sites": [["Ba", "4k", 0.25, 0.25, 0.2476], ["Te", "4i", 0, 0, 0.2218], ["Se", "8l", 0.2449, 0.1615, 0.746]], "relaxed_in": "r²SCAN+rVV10", "starting_structure": "a calculated one from the Alexandria database"}, "values": {"sites": {"Ba": {"Vzz_1e21_V_per_m2": 4.78, "asymmetry": 0.18, "Vzz_axis": "at 81° to its shortest bond (to Se)", "isotope": "137Ba", "quadrupole_coupling_size_MHz": 27.3, "highest_NQR_line_MHz": 13.7}, "Te": {"Vzz_1e21_V_per_m2": -82.4, "asymmetry": 0.07}, "Se": {"Vzz_1e21_V_per_m2": 50.4, "asymmetry": 0.18}}}, "ground_state": {"method": "r²SCAN+rVV10", "program": "dft", "energy_above_hull_meV_per_atom": 117, "magnetic_order": "none"}, "notes_on_the_results": {"notes": ["At Te and Se, a coarser mesh of k-points may change the gradient by up to a quarter, or by 0.04 × 10²¹ V/m² where it is small.", "The remaining notes are on the crystal's structure and ground state.", "The crystal's relaxation began in space group C2 with 8 atoms in the primitive cell, and ended within 0.03 Å of the higher symmetry of space group C222.", "Another structure of this formula, one from Alexandria in space group Pm, lies 97 meV per atom below the crystal."]}, "run_times": {"this_property": ["r²SCAN+rVV10 single point with electric field gradients, 2 runs (8 atoms): 22 s (600 k-points) and 46 s (1,440 k-points) on 16 vCPUs (AMD EPYC)."]}}